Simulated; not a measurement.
{"formula": "CoSF", "space_group": "P2/m", "property": "phonon spectrum", "method": {"name": "harmonic phonons by finite displacements in r²SCAN", "program": "The DFT code for the forces and phonopy 4.13 for the interpolation, with our own scripts for the force constants and sums", "known_error": "In our tests of r²SCAN on magnetic insulators, mostly with a U, the highest optical frequency at Γ, without any longitudinal shift, was typically 1% from the measured one and at worst 35% (17 crystals), and the entropy, which lacks the spins' part, up to 22% too low (4)."}, "notes": ["The force constants are from frozen waves at 10 distinct wavevectors, on a superlattice that is at least 10 Å across.", "The LO–TO splitting is from Born charges and ε∞ found by perturbation theory with PBEsol+U, on the crystal as relaxed in PBEsol+U, with a U of 3.32 eV on Co, so the longitudinal modes and the highest frequency are less sure than the rest.", "The sums over the modes are given whether or not the crystal survives to each temperature, and leave out anharmonicity, thermal expansion and the spins' part.", "An instability between the calculated wavevectors could be missed, as could a weak one to a uniform strain.", "The Debye temperature is that of a Debye spectrum with the same mean frequency, and can lie far from the usual one, which rests on the sound waves.", "The dispersion's lines are in the reciprocal axes of the conventional cell, and run from Γ up to the wave that doubles the primitive cell. A point with * is interpolated, which is least sure for the lowest branches, and can make a real mode imaginary. At ζ = 0 the longitudinal modes have their shift for that direction.", "Wavevectors q are in the reciprocal axes of the conventional cell.", "The remaining notes are on the crystal's structure and ground state.", "r²SCAN can choose the wrong magnetic order, or give one to a crystal that really has none."], "caution": "The crystal's structure or ground state is in some doubt; see the notes after the results.", "structure": {"cell": {"a": 4.422, "b": 3.245, "c": 5.65, "beta": 96.63}, "sites": [["Co", "1a", 0, 0, 0], ["Co", "1h", 0.5, 0.5, 0.5], ["S", "2m", 0.2066, 0, 0.6168], ["F", "2n", 0.2482, 0.5, 0.138]], "relaxed_in": "r²SCAN", "starting_structure": "a calculated one from the Open Quantum Materials Database"}, "values": {"has_imaginary_modes": false, "highest_frequency_cm-1": 440, "optical_frequencies_at_gamma_cm-1": [123, 145, 189, 195, 224, 228, 288, 306, 315, 323, 335, 344, 372, 389, 420], "frequencies_at_zone_boundary_cm-1": {"q = (0, 0, 1/2)": [61, 93, 96, 109, 131, 167, 200, 222, 235, 277, 306, 320, 326, 353, 364, 367, 388, 419], "q = (1/2, 0, 1/2)": [78, 92, 127, 149, 173, 176, 187, 196, 235, 264, 274, 307, 324, 335, 349, 396, 405, 435], "q = (1/2, 0, 0)": [81, 95, 125, 142, 142, 194, 204, 213, 232, 248, 277, 306, 342, 345, 346, 375, 402, 440], "q = (0, 1/2, 0)": [105, 138, 170, 198, 206, 213, 241, 247, 257, 265, 270, 307, 324, 352, 352, 376, 401, 421], "q = (0, 1/2, 1/2)": [109, 153, 170, 172, 185, 221, 242, 260, 266, 270, 285, 287, 328, 348, 355, 374, 395, 422], "q = (1/2, 1/2, 0)": [116, 146, 163, 177, 214, 217, 235, 258, 262, 272, 292, 310, 324, 340, 343, 385, 390, 405], "q = (1/2, 1/2, 1/2)": [116, 160, 173, 195, 196, 210, 235, 237, 253, 254, 278, 298, 331, 343, 351, 390, 400, 408]}, "dispersion_cm-1": {"(ζ, 0, 0)": {"ζ = 0": [0, 0, 0, 123, 145, 195, 195, 228, 228, 288, 306, 315, 335, 339, 344, 372, 389, 420], "ζ = 1/8*": [34, 36, 58, 121, 145, 195, 196, 217, 236, 280, 304, 311, 334, 337, 348, 378, 395, 419], "ζ = 1/4*": [65, 66, 103, 118, 148, 195, 198, 206, 239, 264, 293, 308, 332, 340, 352, 389, 393, 425], "ζ = 3/8*": [78, 89, 121, 124, 153, 197, 202, 203, 234, 253, 282, 307, 335, 344, 351, 381, 398, 436], "ζ = 1/2": [81, 95, 125, 142, 142, 194, 204, 213, 232, 248, 277, 306, 342, 345, 346, 375, 402, 440]}, "(0, ζ, 0)": {"ζ = 0": [0, 0, 0, 123, 145, 189, 195, 224, 228, 288, 315, 323, 335, 344, 346, 373, 389, 420], "ζ = 1/8*": [38, 46, 85, 144, 147, 189, 207, 219, 230, 280, 316, 325, 334, 343, 349, 373, 392, 418], "ζ = 1/4*": [80, 86, 148, 156, 190, 198, 208, 227, 236, 265, 297, 321, 342, 350, 351, 370, 397, 417], "ζ = 3/8*": [102, 118, 167, 193, 201, 202, 233, 245, 252, 254, 276, 311, 335, 348, 362, 369, 400, 419], "ζ = 1/2": [105, 138, 170, 198, 206, 213, 241, 247, 257, 265, 270, 307, 324, 352, 352, 376, 401, 421]}, "(0, 0, ζ)": {"ζ = 0": [0, 0, 0, 123, 149, 190, 195, 228, 232, 289, 306, 315, 334, 344, 365, 372, 389, 420], "ζ = 1/8*": [19, 27, 42, 120, 146, 189, 196, 227, 233, 288, 306, 316, 332, 346, 365, 371, 389, 420], "ζ = 1/4*": [37, 53, 81, 112, 136, 184, 198, 225, 234, 284, 306, 317, 329, 349, 364, 370, 389, 420], "ζ = 3/8*": [53, 77, 102, 114, 122, 175, 200, 223, 235, 279, 306, 319, 327, 352, 364, 368, 388, 419], "ζ = 1/2": [61, 93, 96, 109, 131, 167, 200, 222, 235, 277, 306, 320, 326, 353, 364, 367, 388, 419]}}, "density_of_states": {"bin_width_cm-1": 25, "percent_of_modes": [0, 0, 1, 3, 6, 6, 7, 7, 9, 9, 7, 4, 8, 12, 5, 9, 5, 1]}, "mean_frequency_cm-1": 259, "mean_frequency_by_element_cm-1": {"Co": 203, "S": 309, "F": 265}, "debye_temperature_of_the_mean_frequency_K": 497, "widest_gap_cm-1": 0, "zero_point_energy_meV_per_atom": 48.2, "vibrational_free_energy_meV_per_atom": {"50 K": 48, "100 K": 46, "200 K": 36, "298 K": 16, "600 K": -85, "1000 K": -276}, "vibrational_entropy_J_per_K_mol_atoms": {"50 K": 1.1, "100 K": 5.2, "200 K": 15.2, "298 K": 23.3, "600 K": 39.5, "1000 K": 51.9}, "isochoric_heat_capacity_J_per_K_mol_atoms": {"50 K": 2.9, "100 K": 9.9, "200 K": 18.6, "298 K": 21.7, "600 K": 24.1, "1000 K": 24.6}, "isochoric_specific_heat_at_298_K_J_per_g_K": 0.591, "mean_on_site_force_constant_N_per_m": {"Co": 169, "S": 197, "F": 86}, "rms_displacement_along_one_axis_at_298_K_Å": {"Co": 0.078, "S": 0.072, "F": 0.096}, "rms_displacement_along_one_axis_at_0_K_Å": {"Co": 0.042, "S": 0.045, "F": 0.062}, "rms_displacement_by_axis_at_298_K_Å": {"Co": {"a": 0.084, "b": 0.07, "c": 0.08}, "S": {"a": 0.07, "b": 0.069, "c": 0.076}, "F": {"a": 0.097, "b": 0.097, "c": 0.096}}}, "ground_state": {"method": "r²SCAN", "program": "dft", "energy_above_hull_meV_per_atom": 137, "magnetic_order": "antiferromagnetic"}, "notes_on_the_results": {"notes": ["The optical frequencies at Γ are without the shift of the longitudinal modes, which takes none above the highest.", "The zone's boundary is listed only where a wave doubles the cell. The softest mode there has 48% of its kinetic energy on Co and 45% on S, and moves the atoms mostly along b.", "The spectrum has no gap wider than 6 cm⁻¹.", "The forces are those of its calculated antiferromagnetic order at 0 K.", "The remaining notes are on the crystal's structure and ground state.", "Without a U, the gap in r²SCAN of a compound with moments on an open d shell can be several times too narrow."]}, "run_times": {"this_property": ["r²SCAN single point (12 atoms, 144 k-points, spin-polarised): 29 s on 4 vCPUs (AMD EPYC).", "r²SCAN single point, 76 runs (spin-polarised): from 14 s (12 atoms, 144 k-points) to 83 s (48 atoms, 36 k-points) on 16 vCPUs (AMD EPYC), summing to 52 min.", "PBEsol+U single point, 5 runs (12 atoms, spin-polarised): from 7 s (36 k-points, light settings) to 21 s (240 k-points) on 4 vCPUs (AMD EPYC), summing to 55 s.", "PBEsol+U search for the lowest filling of the orbitals, 2 runs (12 atoms, 18 k-points, spin-polarised, light settings): 5 to 34 s each on 4 vCPUs (AMD EPYC).", "PBEsol+U relaxation (12 atoms, 60 k-points, spin-polarised, 6 steps): 10 s on 16 vCPUs (AMD EPYC).", "PBEsol+U single point with band energies, 3 runs (12 atoms, 240 k-points, spin-polarised): from 9 s (bands at 30 k-points) to 14 s (bands at 137 k-points) on 16 vCPUs (AMD EPYC), summing to 33 s.", "PBEsol+U DFPT permittivity and Born charges with their ground state (12 atoms, 150 k-points, further k-points of its own for the field's response, spin-polarised): 90 s on 16 vCPUs (AMD EPYC).", "phonopy, phonon spectrum and thermal properties from given force constants (6 atoms): 2 s on 4 vCPUs (Intel Xeon).", "phonopy, phonon density of states from given force constants (6 atoms): 2 s on 4 vCPUs (Intel Xeon).", "phonopy, phonon dispersion from given force constants (6 atoms): 2 s on 4 vCPUs (Intel Xeon).", "Together these used 15 vCPU-hours."]}}